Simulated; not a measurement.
{"formula": "RuAuZn", "space_group": "P4/nmm", "property": "relaxed structure and formation energy", "method": {"name": "r²SCAN", "program": "dft", "known_error": "On alloys and other crystals with few anions or none in our tests, it missed measured formation enthalpies by 0.05 eV per atom and volumes by 1.5% on average. Its competing phases and elements may have used any of our builds. Put on one zero, their energies agreed within 0.13 meV per atom in nine of ten, but about one magnetic run in fifty ended in another state."}, "notes": ["A learned potential took the relaxation's first steps, and DFT finished it. No distortion of lower symmetry was looked for, except any that an order of spins or orbitals brings, so the crystal may be unstable against one.", "The values with spin–orbit coupling rest on a further run, with no atom moved. All the others leave it out.", "The hull is built from a list of measured and predicted phases of these elements, in the same method. Most of those were relaxed by a learned potential and then loosely by DFT, which in a few left the potential's cell as it was.", "In our tests the cohesive energies of 22 transition metals missed by 0.4 eV per atom on average, and a compound carries its elements' errors in proportion.", "The states at the Fermi level are averaged over about 0.1 eV.", "The formation energy is relative to hcp Ru, fcc Au and hcp Zn.", "Our list of phases has no other structure of this formula, so none was compared."], "values": {"formation_energy_eV_per_atom": -0.111, "energy_above_hull_meV_per_atom": 43, "cohesive_energy_eV_per_atom": 3.84, "band_gap_eV": 0.0, "states_at_fermi_level_per_eV_per_atom": 0.44, "unenhanced_sommerfeld_coefficient_mJ_per_K2_per_mol_of_atoms": 1.04, "density_g_per_cm3": 13.48, "volume_Å3_per_atom": 14.92, "magnetic_order": "none", "formation_energy_with_spin_orbit_eV_per_atom": -0.113, "band_gap_with_spin_orbit_eV": 0.0, "states_at_fermi_level_with_spin_orbit_per_eV_per_atom": 0.46, "dimensions_of_bonding": 3, "is_polar": false, "nearest_neighbours_Å": {"Ru–Ru": 2.56, "Ru–Zn": 2.68, "Au–Zn": 2.77}, "neighbours": {"Ru": "8 Ru (4 at 2.56 and 4 at 2.80 Å) and 4 Zn at 2.68 Å [cuboctahedron]", "Au": "4 Zn at 2.77 Å and 8 Au (4 at 2.80 and 4 at 3.03 Å) [cuboctahedron]", "Zn": "4 Ru at 2.68 Å, 4 Au at 2.77 Å and 4 Zn at 2.80 Å [cuboctahedron]"}, "shortest_distances_of_other_pairs_Å": {"Ru–Au": 3.75}, "lowest_mixture_of_other_formulas": [{"formula": "AuZn", "space_group": "P2_13", "share_of_atoms": 0.667, "formation_energy_eV_per_atom": -0.232, "structure_is_by_analogy": true}, {"formula": "Ru", "share_of_atoms": 0.333}], "energy_above_that_mixture_meV_per_atom": 43}, "structure": {"origin_choice": 2, "cell": {"a": 2.8, "c": 11.422}, "sites": [["Ru", "2c", 0.25, 0.25, 0.071], ["Au", "2c", 0.25, 0.25, 0.3996], ["Zn", "2c", 0.25, 0.25, 0.7703]], "relaxed_in": "r²SCAN", "before_relaxation": {"source": "a calculated one from the Alexandria database", "space_group": "P4/nmm", "origin_choice": 2, "cell": {"a": 2.832, "c": 11.551}, "sites": [["Ru", "2c", 0.25, 0.25, 0.0707], ["Au", "2c", 0.25, 0.25, 0.4001], ["Zn", "2c", 0.25, 0.25, 0.7711]]}}, "notes_on_the_results": {"notes": ["The AuZn in the mixture lies 10 meV per atom below a measured form, which is in space group Pm-3m (COD 1510322).", "No lower state came from starting with parallel or opposed spins."]}, "run_times": {"relaxation_and_ground_state": ["The learned potential PET-MAD, first guess at the structure, which DFT may not use (6 atoms): 9 s on 4 vCPUs (Intel Xeon).", "r²SCAN single point, 11 runs: from 4 s (6 atoms, 324 k-points, light settings) to 16 s (12 atoms, 196 k-points, spin-polarised, light settings) on 4 vCPUs, summing to 86 s.", "r²SCAN single point (12 atoms, 200 k-points, spin-polarised, light settings): 10 s on 16 vCPUs (AMD EPYC).", "r²SCAN relaxation (6 atoms, 392 k-points, 5 steps): 10 s on 4 vCPUs (AMD EPYC).", "r²SCAN relaxation (6 atoms, 972 k-points, 4 steps): 5 s on 16 vCPUs (AMD EPYC).", "r²SCAN single point with band energies (6 atoms, 484 k-points, bands at 241 k-points): 8 s on 4 vCPUs (AMD EPYC).", "r²SCAN single point with density of states (6 atoms, 363 k-points, 2,904-point k-mesh for the density of states): 7 s on 4 vCPUs (AMD EPYC).", "r²SCAN+SOC single point with density of states (6 atoms, 363 k-points, 2,904-point k-mesh for the density of states): 26 s on 16 vCPUs (Intel Xeon).", "Together these used 19 vCPU-minutes."]}}